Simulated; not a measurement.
{"material": "amorphous SiO₂/largely crystalline HfO₂ with an oxide layer of 75% Rb and 25% Ga", "family": "dipole layers between amorphous silica and largely crystalline hafnia", "design": {"dopant": "Ga", "codopant": "Rb", "share": 75}, "added_cations_1e14_per_cm2": {"Ga": 1.81, "Rb": 5.44}, "method": "Learned potentials made this structure. NEP89 quenched the two films, and PET-MAD relaxed them, and then, with every mass set to 25 u, melted the middle of the stack at 5000 K, held it at 3200 K for 4.5 ps, cooled it to 1400 K in 9 ps and then to 100 K, and relaxed it. r²SCAN at 500 eV (PAW, Γ point, dipole correction) then relaxed it for up to 12 steps, towards 0.12 eV/Å. Atoms tagged 0 stayed where the potentials put them, and those tagged 2 moved as one body. The undoped stacks' and crystalline oxides' values were calculated beforehand in the DFT code, with the same PAW files. A threshold shift is the vacuum step of a blank, which is the same stack with a layer of HfO₂, less this stack's.", "check_against_measurements": "This method missed its check: for six elements, differences between mean shifts were 0.32 V off, where 0.25 was allowed and predicting no change gives 0.44. That supports a large change's direction, and not its size. The other quantities are unchecked. No measured shift was compared for Ga. No measured shift was compared for Rb.", "limits": "There is no silicon channel, gate metal or fixed charge, and the layer was put at the interface by hand. The potentials have no explicit long-range electrostatics. PET-MAD's energies favour large dipoles more than r²SCAN's do, so it probably exaggerates differences between layers. The slab's free faces can set its gap. The melt's height is fixed by an assumed volume for each oxide, which the added thickness mostly repeats.", "note": "This is one small glass. Its step scatters from glass to glass by 0.6 to 1.2 V, depending on the layer, so only the mean of many is a prediction. A state's shares are as the DFT code divides it among the atoms, and another division would give other shares.", "zero_of_the_shifts": "The blank only adds HfO₂ to HfO₂, which should shift nothing, yet its vacuum step lies 0.26 ± 0.05 V from that of the stack with no layer, for an unknown cause. So the zero of these shifts is unsure by about that much, and those from the blank were mostly more negative than the measured ones.", "threshold_shift_of_all_cells_V": {"mean": -1.394, "standard_error": 0.114, "cells": 125, "mean_from_the_stack_with_no_layer": -1.127}, "r2SCAN": {"vacuum_step_hafnia_less_silica_eV": -0.298, "slab_gap_eV": 3.881, "highest_filled_state_shares": {"O": 0.95, "Si": 0.0, "Hf": 0.05, "Rb": 0.0, "Ga": 0.0}, "lowest_empty_state_shares": {"O": 0.59, "Si": 0.06, "Hf": 0.08, "Rb": 0.2, "Ga": 0.06}, "threshold_shift_V": -1.56, "largest_force_left_eV_per_angstrom": 0.113, "dopants": {"Ga": {"effective_coordination_number": 3.86, "oxygen_bond_angstrom": 1.863, "share_of_its_oxygens_on_Si": 0.12, "share_of_its_oxygens_on_Hf": 0.88}, "Rb": {"effective_coordination_number": 5.69, "oxygen_bond_angstrom": 2.942, "share_of_its_oxygens_on_Si": 0.54, "share_of_its_oxygens_on_Hf": 0.5}}, "Si_O_Si_bridges": 46, "oxygens_on_one_Si": 4, "O_O_bonds": 0}, "structure_from_the_learned_potentials": {"cell_angstrom": [10.5, 10.5, 29.0], "elements": "O O Si O Si O O O O O Si Si O O O O O O O Si O O Si O O O O O Si O O O O Si O Si O Si O O Si O O O Si O O O Si O Si Si Si Si Si O O O O O O O O O Si Si Si Si O Si O Si Hf O O O Hf Hf O O O O O O Hf Hf O O O O O O O O O O O O O O O Hf Hf O O Hf Hf O O Hf Hf O O O Hf O O Hf Hf Hf O Hf O O O O O Hf O O Hf Hf O Hf O O O O Hf Hf O O Hf Hf Rb Ga O Rb O Rb Rb Ga O Rb O O O Rb", "tags": "00010011011110000011101100110101000001010110010010111111110011111000000011221221212122212111122122222211211112222122112211212112221121111212111211111111111111", "positions_angstrom": [[3.497, 2.172, 6.188], [4.709, 10.22, 8.516], [0.591, 2.062, 8.55], [7.48, 2.578, 9.296], [2.102, 1.363, 6.199], [1.678, 7.81, 5.091], [10.117, 3.915, 12.072], [3.012, 3.49, 10.5], [9.574, 1.588, 8.207], [8.686, 0.383, 10.336], [6.862, 4.014, 9.674], [9.39, 5.149, 11.304], [5.609, 3.961, 10.677], [1.025, 2.388, 5.533], [9.637, 4.157, 6.282], [4.038, 8.484, 5.743], [7.383, 0.137, 8.158], [5.687, 0.768, 6.348], [4.701, 8.121, 10.835], [4.12, 4.509, 11.126], [10.27, 5.923, 10.159], [10.448, 8.305, 8.824], [4.584, 1.01, 9.51], [9.932, 1.137, 12.491], [1.365, 6.654, 7.471], [8.922, 6.267, 7.902], [8.296, 7.634, 10.145], [2.331, 7.864, 9.758], [2.509, 8.99, 5.849], [3.919, 4.81, 12.641], [2.26, 10.498, 5.323], [0.822, 2.036, 10.129], [4.19, 7.248, 8.119], [8.236, 1.189, 9.026], [9.948, 6.637, 5.556], [6.011, 10.142, 7.49], [7.526, 5.428, 5.862], [3.867, 7.293, 9.711], [5.747, 3.474, 6.263], [5.169, 9.935, 12.674], [4.978, 2.168, 6.803], [6.801, 7.807, 12.374], [9.017, 6.388, 12.354], [4.911, 2.234, 8.446], [9.001, 5.64, 6.41], [8.013, 4.694, 10.617], [5.216, 6.1, 6.223], [1.629, 1.094, 7.747], [0.153, 2.54, 12.854], [0.963, 3.523, 7.91], [5.244, 8.356, 12.368], [9.482, 7.036, 9.196], [5.803, 0.893, 12.268], [2.244, 2.167, 10.903], [8.288, 7.757, 11.768], [3.856, 5.781, 10.16], [4.486, 7.625, 13.565], [1.733, 2.252, 12.456], [6.573, 4.87, 8.316], [2.074, 9.091, 7.401], [7.41, 0.649, 12.623], [3.187, 0.957, 10.356], [9.088, 9.108, 12.233], [5.254, 2.041, 13.171], [8.774, 0.194, 11.912], [6.244, 4.941, 6.709], [4.938, 7.596, 6.751], [1.471, 7.997, 8.397], [6.199, 8.6, 7.023], [1.042, 6.544, 5.872], [1.518, 5.007, 5.588], [0.704, 3.779, 6.308], [9.969, 6.343, 19.359], [4.436, 8.35, 19.395], [6.37, 6.542, 22.094], [9.87, 4.019, 21.904], [5.364, 2.345, 19.559], [8.12, 5.427, 22.386], [8.116, 9.306, 23.84], [8.752, 7.891, 19.78], [6.37, 4.018, 21.902], [8.457, 5.278, 20.319], [2.87, 6.542, 22.096], [2.722, 0.143, 17.951], [4.619, 5.428, 22.386], [1.118, 0.18, 22.372], [8.123, 6.867, 23.906], [8.415, 2.169, 17.013], [9.869, 1.299, 22.086], [2.892, 6.354, 18.162], [6.011, 4.046, 18.107], [0.007, 2.7, 14.426], [4.797, 0.526, 20.171], [4.617, 9.307, 23.844], [4.62, 6.866, 23.909], [0.474, 2.749, 19.814], [6.367, 9.27, 21.891], [4.618, 4.053, 23.855], [9.87, 6.545, 22.084], [4.617, 1.611, 23.901], [9.87, 9.273, 21.889], [6.37, 8.017, 23.477], [5.014, 5.809, 18.25], [8.164, 10.343, 20.248], [2.87, 9.268, 21.89], [9.222, 3.402, 20.045], [10.195, 3.492, 16.257], [6.736, 9.475, 18.225], [4.88, 6.311, 16.287], [1.118, 5.427, 22.385], [9.87, 8.015, 23.471], [1.12, 4.053, 23.857], [1.119, 1.611, 23.903], [1.019, 2.308, 17.163], [2.87, 8.016, 23.477], [2.868, 1.294, 22.085], [10.281, 6.89, 17.433], [4.535, 10.002, 18.162], [9.869, 2.761, 23.484], [6.369, 2.76, 23.482], [1.096, 0.264, 20.24], [10.139, 9.524, 19.738], [8.118, 4.053, 23.859], [1.111, 4.844, 15.822], [2.868, 4.018, 21.901], [4.354, 5.766, 20.222], [5.754, 1.279, 17.908], [4.618, 0.178, 22.37], [1.114, 6.866, 23.906], [6.369, 1.294, 22.088], [7.844, 0.713, 18.373], [1.895, 1.766, 18.88], [8.119, 1.611, 23.905], [2.799, 7.179, 20.033], [6.602, 6.803, 18.696], [3.556, 2.856, 19.053], [1.138, 5.672, 20.282], [1.118, 9.306, 23.843], [1.543, 6.497, 16.716], [8.119, 0.181, 22.371], [4.698, 9.27, 16.298], [7.571, 2.324, 19.64], [6.794, 8.394, 19.861], [2.869, 2.76, 23.48], [6.444, 0.736, 15.27], [7.665, 3.896, 17.339], [9.572, 10.276, 17.987], [0.967, 10.335, 15.817], [2.272, 7.736, 15.409], [6.471, 4.733, 13.61], [3.264, 3.184, 14.783], [4.16, 7.774, 15.405], [0.973, 8.034, 19.532], [1.895, 6.721, 12.677], [9.424, 4.38, 18.23], [5.737, 0.991, 10.637], [8.369, 4.547, 15.802], [7.775, 7.42, 16.241]]}, "structure_after_r2SCAN": {"cell_angstrom": [10.5, 10.5, 29.0], "elements": "O O Si O Si O O O O O Si Si O O O O O O O Si O O Si O O O O O Si O O O O Si O Si O Si O O Si O O O Si O O O Si O Si Si Si Si Si O O O O O O O O O Si Si Si Si O Si O Si Hf O O O Hf Hf O O O O O O Hf Hf O O O O O O O O O O O O O O O Hf Hf O O Hf Hf O O Hf Hf O O O Hf O O Hf Hf Hf O Hf O O O O O Hf O O Hf Hf O Hf O O O O Hf Hf O O Hf Hf Rb Ga O Rb O Rb Rb Ga O Rb O O O Rb", "tags": "00010011011110000011101100110101000001010110010010111111110011111000000011221221212122212111122122222211211112222122112211212112221121111212111211111111111111", "positions_angstrom": [[3.497, 2.172, 6.188], [4.709, 10.22, 8.516], [0.591, 2.062, 8.55], [7.484, 2.582, 9.292], [2.102, 1.363, 6.199], [1.678, 7.81, 5.091], [10.15, 3.932, 12.046], [3.04, 3.482, 10.468], [9.574, 1.588, 8.207], [8.716, 0.385, 10.324], [6.873, 4.018, 9.677], [9.402, 5.158, 11.294], [5.621, 3.981, 10.672], [1.025, 2.388, 5.533], [9.637, 4.157, 6.282], [4.038, 8.484, 5.743], [7.383, 0.137, 8.158], [5.687, 0.768, 6.348], [4.746, 8.143, 10.782], [4.128, 4.506, 11.124], [10.28, 5.932, 10.146], [10.448, 8.305, 8.824], [4.592, 1.01, 9.509], [9.938, 1.164, 12.501], [1.365, 6.654, 7.471], [8.922, 6.267, 7.902], [8.297, 7.646, 10.133], [2.336, 7.869, 9.752], [2.509, 8.99, 5.849], [3.911, 4.777, 12.643], [2.26, 10.498, 5.323], [0.842, 2.041, 10.121], [4.19, 7.248, 8.119], [8.236, 1.189, 9.026], [9.948, 6.637, 5.556], [6.011, 10.142, 7.49], [7.526, 5.428, 5.862], [3.869, 7.298, 9.712], [5.747, 3.474, 6.263], [5.151, 9.962, 12.63], [4.978, 2.168, 6.803], [6.824, 7.864, 12.351], [9.025, 6.404, 12.336], [4.911, 2.234, 8.446], [9.001, 5.64, 6.41], [8.033, 4.703, 10.6], [5.216, 6.1, 6.223], [1.629, 1.094, 7.747], [0.186, 2.564, 12.841], [0.963, 3.523, 7.91], [5.258, 8.389, 12.322], [9.485, 7.038, 9.194], [5.817, 0.905, 12.249], [2.266, 2.17, 10.892], [8.31, 7.781, 11.754], [3.855, 5.796, 10.182], [4.505, 7.636, 13.502], [1.758, 2.256, 12.438], [6.573, 4.87, 8.316], [2.074, 9.091, 7.401], [7.42, 0.629, 12.586], [3.199, 0.95, 10.354], [9.127, 9.122, 12.223], [5.29, 2.066, 13.144], [8.803, 0.208, 11.902], [6.244, 4.941, 6.709], [4.938, 7.596, 6.751], [1.471, 7.997, 8.397], [6.199, 8.6, 7.023], [1.042, 6.544, 5.872], [1.518, 5.007, 5.588], [0.704, 3.779, 6.308], [10.076, 6.561, 19.264], [4.556, 8.591, 19.309], [6.488, 6.778, 21.974], [9.988, 4.255, 21.785], [5.506, 2.564, 19.438], [8.237, 5.663, 22.267], [8.233, 9.542, 23.72], [8.849, 8.108, 19.67], [6.488, 4.254, 21.783], [8.587, 5.48, 20.2], [2.987, 6.777, 21.976], [2.87, 0.398, 17.837], [4.737, 5.664, 22.266], [1.236, 0.415, 22.252], [8.24, 7.103, 23.787], [8.562, 2.359, 16.915], [9.986, 1.534, 21.966], [3.024, 6.569, 18.055], [6.149, 4.225, 17.989], [0.08, 2.759, 14.403], [4.9, 0.766, 20.046], [4.735, 9.543, 23.724], [4.737, 7.102, 23.79], [0.647, 3.016, 19.713], [6.484, 9.506, 21.771], [4.735, 4.289, 23.736], [9.987, 6.78, 21.965], [4.735, 1.847, 23.781], [9.987, 9.509, 21.769], [6.488, 8.252, 23.357], [5.114, 5.956, 18.159], [8.3, 10.589, 20.134], [2.987, 9.504, 21.77], [9.372, 3.602, 19.945], [10.319, 3.675, 16.193], [6.85, 9.666, 18.131], [5.004, 6.474, 16.188], [1.236, 5.663, 22.265], [9.987, 8.251, 23.352], [1.238, 4.289, 23.737], [1.236, 1.846, 23.783], [1.161, 2.518, 17.096], [2.987, 8.252, 23.357], [2.986, 1.53, 21.965], [10.387, 7.088, 17.323], [4.665, 10.216, 18.051], [9.987, 2.996, 23.364], [6.486, 2.996, 23.363], [1.198, 0.498, 20.112], [10.255, 9.734, 19.624], [8.236, 4.289, 23.739], [1.226, 5.026, 15.7], [2.985, 4.253, 21.781], [4.478, 5.999, 20.116], [5.885, 1.477, 17.787], [4.735, 0.414, 22.251], [1.232, 7.102, 23.787], [6.486, 1.53, 21.968], [7.964, 0.896, 18.278], [2.062, 2.005, 18.814], [8.236, 1.847, 23.785], [2.912, 7.406, 19.927], [6.682, 6.982, 18.597], [3.722, 3.138, 18.908], [1.257, 5.914, 20.168], [1.235, 9.542, 23.723], [1.645, 6.662, 16.64], [8.236, 0.417, 22.251], [4.809, 9.444, 16.183], [7.709, 2.55, 19.508], [6.878, 8.571, 19.757], [2.987, 2.996, 23.361], [6.643, 0.88, 15.218], [7.808, 4.076, 17.247], [9.673, 10.444, 17.858], [1.105, 10.507, 15.769], [2.356, 7.905, 15.336], [6.409, 4.92, 13.723], [3.328, 3.177, 14.836], [4.24, 7.932, 15.347], [1.093, 8.26, 19.396], [1.899, 6.624, 12.792], [9.562, 4.579, 18.125], [5.758, 1.002, 10.616], [8.497, 4.737, 15.703], [7.892, 7.611, 16.177]]}, "run_times": ["melt and quench of 2 cells with the learned potential PET-MAD, 64 runs (158 atoms): 2,617 to 5,335 s each on 4 vCPUs (AMD EPYC, Intel Xeon).", "r²SCAN relaxation, 125 runs (158 atoms): 124 to 1,173 s each on 16 vCPUs (AMD EPYC, Intel Xeon).", "HSE06 single point, 4 runs (158 atoms): 615 to 832 s each on 16 vCPUs (Intel Xeon)."]}